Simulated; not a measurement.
{"formula": "Cs2Li2HfS4", "space_group": "C2/m", "property": "band gap", "method": {"name": "HSE06, without phonons or spin–orbit coupling, but for the values that name the coupling", "program": "dft", "known_error": "In our tests on 150 semiconductors to which it gave 1 to 4 eV, HSE06 missed the measured gap by 0.3 eV on average, and was up to about 1 eV too narrow in ionic ones."}, "notes": ["The change that spin–orbit coupling makes to the gap is from HSE06 made self-consistent with it.", "Coordinates of k are in the reciprocal axes of the conventional cell."], "structure": {"cell": {"a": 14.686, "b": 3.948, "c": 7.915, "beta": 108.16}, "sites": [["Cs", "4i", 0.1399, 0, 0.5615], ["Li", "4i", 0.3212, 0, 0.0189], ["Hf", "2a", 0, 0, 0], ["S", "4i", 0.1817, 0, 0.1442], ["S", "4i", 0.4841, 0, 0.2076]], "relaxed_in": "r²SCAN", "starting_structure": "a calculated one from the Alexandria database"}, "values": {"band_gap_eV": 2.47, "gap_type": "indirect, but nearly direct", "valence_top_at": "Γ", "conduction_bottom_at": "zone-boundary point k = (1, 0, 0)", "least_direct_gap_eV": 2.48, "least_direct_gap_at": "Γ", "band_gap_with_spin_orbit_eV": 2.45, "gap_type_with_spin_orbit": "direct, or nearly so", "least_direct_gap_with_spin_orbit_eV": 2.45}, "ground_state": {"method": "r²SCAN", "program": "dft", "energy_above_hull_meV_per_atom": 34, "band_gap_eV": 1.9, "band_gap_with_spin_orbit_eV": 1.89, "magnetic_order": "none"}, "run_times": {"this_property": ["HSE06 single point with band energies, 2 runs (9 atoms): 12 s (30 k-points, bands at 1 k-point) and 24 s (48 k-points, bands at 2 k-points) on 16 vCPUs (Intel Xeon).", "HSE06+SOC single point with band energies (9 atoms, 30 k-points, bands at 1 k-point): 77 s on 16 vCPUs (Intel Xeon).", "Together these used 30 vCPU-minutes."]}}